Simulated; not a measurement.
{"formula": "TiTaO4", "space_group": "Cmm2", "property": "effective masses", "method": {"name": "r²SCAN+U without spin–orbit coupling or phonons, as the bare bands' conductivity masses, averaged over each edge's carriers at 300 K", "program": "The DFT code and BoltzTraP2 26.3.1"}, "notes": ["A carrier's mass is the harmonic mean over directions.", "The distance to the next band is the least at one k-point, among the states within 0.1 eV of the edge.", "The masses are averaged over magnetic domains.", "Spin–orbit coupling on its heavy atoms can change the masses markedly.", "The moments are held in their order, which a real crystal may have lost at 300 K. Another order, even of nearly the same energy, can halve or double a heavy mass.", "Values are capped at 50 mₑ. A heavier mass is only rough, and the interpolation's noise can make it far too light.", "These masses can depend strongly on the U, and with the same U two codes differed by a quarter in one of our tests. Real carriers in such a crystal may hop as small polarons, which are left out.", "The remaining notes are on the crystal's structure and ground state.", "r²SCAN+U can choose the wrong magnetic order, or give one to a crystal that really has none.", "A U can give moments to a compound with one d electron that really has none, as it does the metal SrVO₃, and VO₂, whose ions really pair."], "caution": "Some of these results are doubtful; see the notes after them.", "values": {"electron_mass_mₑ": 2.3, "electron_masses_by_direction_mₑ": {"along b": 1.4, "along a": 3.1, "along c": 3.7}, "electron_density_of_states_mass_mₑ": 3.8, "effective_density_of_conduction_states_at_300_K_per_cm3": 1.8e+20, "distance_to_the_next_conduction_band_of_its_spin_eV": 0.01, "hole_mass_mₑ": 26, "hole_masses_by_direction_mₑ": {"along a": 18, "along b": 21, "along c": "over 50"}, "hole_density_of_states_mass_mₑ": 13, "effective_density_of_valence_states_at_300_K_per_cm3": 1.1e+21, "distance_to_the_next_valence_band_of_its_spin_eV": 0.42}, "structure": {"cell": {"a": 6.649, "b": 6.706, "c": 9.225}, "sites": [["Ti", "2a", 0, 0, 0], ["Ti", "2a", 0, 0, 0.3238], ["Ti", "2b", 0, 0.5, 0.4941], ["Ta", "2a", 0, 0, 0.6552], ["Ta", "2b", 0, 0.5, 0.1708], ["Ta", "2b", 0, 0.5, 0.8311], ["O", "4d", 0.1999, 0, 0.8224], ["O", "4d", 0.2003, 0, 0.5033], ["O", "4d", 0.2051, 0, 0.1549], ["O", "4e", 0, 0.2991, 0.3221], ["O", "4e", 0, 0.2977, 0.6703], ["O", "4e", 0, 0.3103, 0.9923]], "relaxed_in": "r²SCAN+U (U = 1.4 eV on Ti)", "starting_structure": "a guess, made by putting other elements into another crystal's structure, and relaxing or resizing it with learned potentials"}, "ground_state": {"method": "r²SCAN+U", "program": "dft", "energy_above_hull_meV_per_atom": 9, "magnetic_order": "antiferromagnetic", "kind_of_order_is_decided_in_this_method": false}, "notes_on_the_results": {"notes": ["Holes: 17.9 mₑ along a, 21.2 along b and 71 along c, with a harmonic mean of 25.7. Their density-of-states mass, with all bands and valleys, is 12.8 mₑ. At the edge's own wavevector, the next band of its spin lies 0.52 eV lower. Among the states within 0.1 eV of the edge, that vertical distance falls to about 0.42 eV.", "The gap of these bands, 0.95 eV, is well under HSE06's, 1.77, but HSE06 can overstate the gaps of such compounds, so either may be the nearer.", "The magnetic cell is twice as large as the crystal's primitive cell. That folds the bands, so the next band can be the same one, brought from another wavevector.", "The remaining notes are on the crystal's structure and ground state.", "The crystal lies 9 meV per atom above another structure of this formula, one from the Materials Project in space group I4_1md.", "The magnetic order is undecided, since the lowest states are too close to rank with confidence.", "The gap depends on the order: in r²SCAN+U and on the same k-points, another state, with a net moment of 1.0 μB per formula unit, has a gap that is 0.29 eV narrower."], "on_the_method": {"known_error": "We have no test on magnets or on bands as narrow as its holes', whose masses depend strongly on the functional and the U, and whose real carriers often hop as small polarons."}}, "run_times": {"this_property": ["r²SCAN+U single point with band energies, 5 runs (36 atoms, 128 k-points, spin-polarised): from 2.6 min (bands at 76 k-points) to 6.0 min (bands at 320 k-points) on 16 vCPUs (AMD EPYC), summing to 24 min.", "BoltzTraP2, band interpolation and Boltzmann transport (36 atoms, 14 bands, 608 irreducible k-points): 8 s on 4 vCPUs (AMD EPYC).", "Together these used 6.5 vCPU-hours."]}}